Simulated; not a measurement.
{"property": "binding energies and charge levels of a defect pair", "host": "wurtzite GaN", "formula": "GaN", "space_group": "P6_3mc", "defect": "Li on a site of Ga next to O on a site of N", "symbol": "Li_Ga–O_N", "method": "The defects' values and the gaps are calculated by DFT, and not measured. The main ones are the hybrid HSE06's, with r²SCAN's beside them where those were obtained. The program is the DFT code, a plane-wave PAW code, at 420 eV, with one mean-value k-point in each supercell. In every functional the cell is held at r²SCAN's lattice, and the host's sites and the distances between them are r²SCAN's. At each charge r²SCAN relaxed many starts in the small cell (sites, bonds made or broken, spins and random moves), and the best of those in the main cell. HSE06 then relaxed the best few at the charges that might be stable, with further starts where a carrier might settle on one atom. Charged cells have Kumagai and Oba's correction (Phys. Rev. B 89, 195205), by our own code, with the static permittivity. Band edges are the perfect crystal's in the same functional, a hybrid's from a coarse mesh plus r²SCAN's change to a fine one, and they aren't shifted to the measured gap. As a check of the size, r²SCAN's lowest structures were relaxed again in the large cell. There is no spin–orbit coupling, dispersion term or vibrational energy. Each run's spin is collinear and fixed. Open shells with no net spin were tried only on dangling bonds in a covalent crystal, or where some moments had turned over by themselves. Holes on separate anions were mostly tried only with parallel spins, so their net spin is undecided.", "known_error": "Against 60 measured levels of pairs, most of them in Si and none a deep one in an oxide, this method's HSE06 missed by 0.09 eV on average and by at most 0.42, so close levels or spins may be in the wrong order, and 14 of the 60 came out metastable or at or beyond a band's edge. Against 18 measured binding energies HSE06 missed by 0.21 eV on average and by at most 0.74, nearly always binding too strongly. Other functionals' values weren't checked against measurements. Levels in wide-gap oxides and nitrides are probably less sure, since they move with the share of exact exchange. The large cell moved about 95% of r²SCAN's levels and bindings by 0.09 eV or less, though it tends to move a layered host's further. Searching 61 defects again, with three times the random moves, found a lower state in HSE06 for 5 of them, by 0.2 to 0.5 eV, and at 7 of 183 stable charges.", "definitions": "The two parts are nearest neighbours of their kinds of site, and an interstitial lies beside its partner or on an atom beside it. A binding energy is the separate parts' energy less the pair's, so it's positive where they attract. At a fixed charge the parts share it in the cheapest way that their counted states allow, which may leave a hole (h⁺) or an electron (e⁻) to the crystal. At a given Fermi level each has its own stable charge, and electrons come and go at that level. A neutral defect is the lowest of its neutral state and its charged ones with their carriers given to the crystal, at the band's edge or self-trapped. Each charge has the lowest sites, shape and spin that were found for it, so a level may join states on unlike sites. Levels are thermodynamic. Stable charges, structures and unlabelled values are HSE06's. A level at or just beyond an edge is of a localised state, and may lie inside the real gap, above all where HSE06's is too narrow. Another functional's values are for the same charges, from its own valence band, and may lie outside its own gap. They're left out where no such state was obtained in it, or its lowest isn't counted. A state isn't counted if a carrier has over 30% of its weight spread on the far half of the atoms, so shallow, hydrogen-like levels are missing, and such a donor or acceptor shows as charged across the gap. Nor is one in which the host breaks down at an extreme charge, by joining its anions with more holes than the parts bring or by further atoms leaving their sites, though most that have a milder charge's shape do count, as do most pairs with v_O at +2. Such states weren't searched in full. A state's energy is its cell's less the perfect cell's, with its electrons exchanged at the valence band's top and no reservoir for its atoms. Its nearest atoms are in Å from its middle. An atom's moment is the spin in its share of the cell, which can be a neighbour's dangling bond's. A small v is a vacancy.", "notes_with_values_in_HSE06_unless_they_name_another_method": ["Some of these results are doubtful; see the notes after them."], "band_gap_eV": {"HSE06": 3.2, "r2SCAN": 2.35}, "binding_energies": {"at_fixed_charge": [{"reaction": "Li_Ga(0) + O_N(+1) → Li_Ga–O_N(+1)", "binding_eV": {"HSE06": 0.85, "r2SCAN": 0.9, "r2SCAN_in_the_large_cell": 0.92}}, {"reaction": "Li_Ga(-1) + O_N(+1) → Li_Ga–O_N(0)", "binding_eV": {"HSE06": 1.28, "r2SCAN": 1.27, "r2SCAN_in_the_large_cell": 1.26}}, {"reaction": "Li_Ga(-2) + O_N(+1) → Li_Ga–O_N(-1)", "binding_eV": {"HSE06": 1.73, "r2SCAN": 1.69, "r2SCAN_in_the_large_cell": 1.68}}], "by_fermi_level_in_HSE06": [{"fermi_level": "the valence band's top", "reaction": "Li_Ga(+1) + O_N(+1) + e⁻ → Li_Ga–O_N(+1)", "doubt": "Undecided, since in HSE06 it would move by -0.6 eV with the rearranged states that aren't counted.", "binding_eV": {"HSE06": 0.8}}, {"fermi_level": "mid-gap", "reaction": "Li_Ga(-2) + O_N(+1) → Li_Ga–O_N(-1)", "binding_eV": {"HSE06": 1.73}}, {"fermi_level": "the conduction band's bottom", "reaction": "Li_Ga(-2) + O_N(+1) → Li_Ga–O_N(-1)", "binding_eV": {"HSE06": 1.73}}], "between_neutral_defects_in_HSE06": {"binding_eV": {"HSE06": 3.89}, "with_their_carriers_in_the_crystal": ["O_N(+1)"]}, "further_apart_in_r2SCAN": {"charge": -1, "about": "Some pairings beyond nearest neighbours, on the nearest pair's kinds of site, each relaxed once at its spin, with no search. A negative energy means that it's bound more strongly.", "pairings": [{"sites_apart_Å": 3.23, "energy_above_the_nearest_pair_eV": {"r2SCAN": 0.85}}, {"sites_apart_Å": 3.73, "energy_above_the_nearest_pair_eV": {"r2SCAN": 0.93}}, {"sites_apart_Å": 3.74, "energy_above_the_nearest_pair_eV": {"r2SCAN": 0.93}}, {"sites_apart_Å": 4.54, "energy_above_the_nearest_pair_eV": {"r2SCAN": 0.95}}, {"sites_apart_Å": 4.54, "energy_above_the_nearest_pair_eV": {"r2SCAN": 0.96}}]}}, "stable_charges_in_HSE06": [1, 0, -1], "charge_transition_levels": [{"transition": "(+1/0)", "above_valence_band_eV": {"HSE06": 0.16, "r2SCAN": -0.1, "r2SCAN_in_the_large_cell": -0.11}, "below_conduction_band_in_HSE06_eV": 3.04}, {"transition": "(0/-1)", "above_valence_band_eV": {"HSE06": 0.72, "r2SCAN": 0.3, "r2SCAN_in_the_large_cell": 0.3}, "below_conduction_band_in_HSE06_eV": 2.48}], "parts_alone": {"Li_Ga": {"stable_charges_in_HSE06": [1, 0, -1, -2], "charge_transition_levels": [{"transition": "(+1/0)", "above_valence_band_eV": {"HSE06": 0.05, "r2SCAN": -0.15, "r2SCAN_in_the_large_cell": -0.08}, "below_conduction_band_in_HSE06_eV": 3.15}, {"transition": "(0/-1)", "above_valence_band_eV": {"HSE06": 0.59, "r2SCAN": 0.26, "r2SCAN_in_the_large_cell": 0.24}, "below_conduction_band_in_HSE06_eV": 2.61}, {"transition": "(-1/-2)", "above_valence_band_eV": {"HSE06": 1.17, "r2SCAN": 0.72, "r2SCAN_in_the_large_cell": 0.72}, "below_conduction_band_in_HSE06_eV": 2.03}]}, "O_N": {"stable_charges_in_HSE06": [1], "charge_transition_levels": []}}, "states": [{"method": "HSE06", "charge": 2, "stable_for_fermi_levels_eV": null, "net_spin_μB": 1, "structure": "One Li lies 0.35 Å from a 4-fold site of Ga, with 1 O at 1.89 Å and 3 N at 1.89 to 2.00 Å. One O lies on a 4-fold site of N, with 1 Li at 1.89 Å and 3 Ga at 1.95 to 1.98 Å. Those two atoms are 1.89 Å apart. Of the host's other atoms, these have drawn together: N–N from 3.18 to 1.37 Å. Of the host's other atoms, these have drawn apart: Ga–N from 1.95 to 3.27 Å and N–Ga from 1.95 to 3.27 Å. Its largest moments, in μB, are 0.41 on N and 0.41 on N.", "energy_eV": {"HSE06": 3397.682}, "of_which_Kumagai_Oba_correction_eV": 0.409}, {"method": "HSE06", "charge": 1, "stable_for_fermi_levels_eV": [0.0, 0.16], "net_spin_μB": 2, "structure": "One Li lies on a 4-fold site of Ga, with 1 O at 1.92 Å and 3 N at 1.93 to 2.31 Å. One O lies on a 4-fold site of N, with 1 Li at 1.92 Å and 3 Ga at 1.95 to 1.98 Å. Those two atoms are 1.92 Å apart. Its largest moments, in μB, are 0.75 on N and 0.75 on N.", "energy_eV": {"HSE06": 3397.452}, "of_which_Kumagai_Oba_correction_eV": 0.057, "nearest_atoms": ["Li -0.04 0.92 0.26", "O 0.04 -0.92 -0.26", "N -1.58 1.98 -0.22", "Ga 1.66 -1.76 0.42", "Ga -1.61 -1.75 0.41", "Ga 0.03 -0.81 -2.24", "N 1.80 2.07 -0.29", "N 0.03 1.05 2.57"], "next_state_found": {"method": "HSE06", "higher_by_eV": {"HSE06": 1.39}, "net_spin_μB": 0, "structure": "One Li lies 0.33 Å from a 4-fold site of Ga, with 3 N at 1.89 to 1.92 Å and 1 O at 1.94 Å. One O lies on a 4-fold site of N, with 3 Ga at 1.93 to 1.97 Å and 1 Li at 1.94 Å. Those two atoms are 1.94 Å apart. Of the host's other atoms, these have drawn together: N–N from 3.18 to 1.59 Å. Of the host's other atoms, these have drawn apart: Ga–N from 1.95 to 2.96 Å and N–Ga from 1.95 to 2.96 Å."}}, {"method": "HSE06", "charge": 0, "stable_for_fermi_levels_eV": [0.16, 0.72], "net_spin_μB": 1, "structure": "One Li lies on a 4-fold site of Ga, with 3 N at 1.94 to 2.43 Å and 1 O at 2.01 Å. One O lies on a 4-fold site of N, with 3 Ga at 1.95 to 1.97 Å and 1 Li at 2.01 Å. Those two atoms are 2.01 Å apart. Its largest moments, in μB, are 0.78 on N.", "energy_eV": {"HSE06": 3397.61}, "of_which_Kumagai_Oba_correction_eV": 0, "nearest_atoms": ["Li 0.85 0.49 0.22", "O -0.85 -0.49 -0.22", "N 2.49 -0.46 -0.18", "N 0.85 2.39 -0.18", "Ga -2.37 0.52 0.46", "Ga -0.74 -2.31 0.46", "Ga -0.74 -0.43 -2.19", "N 0.86 0.50 2.65"], "next_state_found": {"method": "HSE06", "higher_by_eV": {"HSE06": 0.05}, "net_spin_μB": 1, "structure": "One O lies on a 4-fold site of N, with 3 Ga at 1.95 to 1.96 Å and 1 Li at 2.03 Å. One Li lies on a 4-fold site of Ga, with 3 N at 1.95 to 2.34 Å and 1 O at 2.03 Å. Those two atoms are 2.03 Å apart. Its largest moments, in μB, are 0.78 on N."}}, {"method": "HSE06", "charge": -1, "stable_for_fermi_levels_eV": [0.72, 3.2], "net_spin_μB": 0, "structure": "One Li lies on a 4-fold site of Ga, with 3 N at 2.00 to 2.01 Å and 1 O at 2.16 Å. One O lies on a 4-fold site of N, with 3 Ga at 1.93 to 1.95 Å and 1 Li at 2.16 Å. Those two atoms are 2.16 Å apart.", "energy_eV": {"HSE06": 3398.329}, "of_which_Kumagai_Oba_correction_eV": 0.266, "nearest_atoms": ["Li 0.88 0.51 0.35", "O -0.88 -0.51 -0.35", "Ga -0.75 -2.31 0.35", "Ga -2.38 0.50 0.35", "Ga -0.75 -0.43 -2.29", "N 0.83 2.39 -0.32", "N 2.49 -0.47 -0.32", "N 0.83 0.48 2.37"], "next_state_found": {"method": "HSE06", "higher_by_eV": {"HSE06": 0.03}, "net_spin_μB": 0, "structure": "One O lies on a 4-fold site of N, with 3 Ga at 1.94 Å and 1 Li at 2.15 Å. One Li lies on a 4-fold site of Ga, with 3 N at 2.00 Å and 1 O at 2.15 Å. Those two atoms are 2.15 Å apart."}}], "search": {"charges_tried": [-3, -2, -1, 0, 1, 2, 3], "r2SCAN_relaxations_in_the_small_cell": 337, "r2SCAN_relaxations_in_the_main_cell": 35, "HSE06_relaxations": 15}, "host_crystal": {"lattice": "relaxed in r²SCAN", "primitive_cell_Å": ["3.1830 0.0000 0.0000", "-1.5915 2.7566 0.0000", "0.0000 0.0000 5.1833"], "atoms_Å": ["Ga 0.0000 1.8377 0.0001", "Ga 1.5915 0.9189 2.5917", "N 0.0000 1.8377 1.9530", "N 1.5915 0.9189 4.5447"], "static_permittivity_in_r2SCAN_xx_yy_zz": [9.6, 9.6, 10.6], "supercells": {"small": {"atoms": 72, "nearest_image_Å": 9.9}, "main": {"atoms": 156, "nearest_image_Å": 12.6, "matrix": [[3, -1, 1], [-2, -3, 2], [1, -2, -2]], "k_point": [0.23, 0.27, 0.25]}, "large": {"atoms": 312, "nearest_image_Å": 16.4}}}, "notes_on_the_results": {"notes_with_values_in_HSE06_unless_they_name_another_method": ["Li_Ga(+1) has another spin within 0.1 eV, so its spin is undecided.", "Li_Ga(+3) has a state in which atoms of the host have joined or left their sites to take the further holes, which isn't counted. It would lie under the less positive charges for a Fermi level below 0.22 eV.", "Li_Ga(+4) has a state in which atoms of the host have joined or left their sites to take the further holes, which isn't counted. It would lie under the less positive charges for a Fermi level below 0.18 eV."]}, "run_times": ["search of many r²SCAN relaxations, four at a time, in the small cell, 11 runs (72 atoms): 588 to 1,324 s each on 16 vCPUs (AMD EPYC).", "r²SCAN relaxation, in the main cell, 41 runs: 49 to 349 s each on 8 vCPUs (AMD EPYC, Intel Xeon).", "HSE06 band edges, in the primitive cell (4 atoms): 11 s on 32 vCPUs (AMD EPYC).", "r²SCAN band edges, in the primitive cell, 2 runs (4 atoms): 6 to 9 s each on 32 vCPUs (AMD EPYC).", "HSE06 relaxation, in the main cell, 16 runs: 6 to 19 s each on one H100.", "r²SCAN relaxation, in the large cell: 58 s on 32 vCPUs (AMD EPYC).", "r²SCAN relaxation, in the large cell, 3 runs: 6 to 12 s each on one H100."]}